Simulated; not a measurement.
{"formula": "Cu10Al7", "space_group": "C2/m", "property": "electric field gradients and quadrupole couplings", "method": {"name": "r²SCAN", "program": "dft", "known_error": "In our tests on 74 crystals, 83 quadrupole couplings of various elements lay typically 10% from the measured ones, and within 25% four times in five, though small ones can be far off."}, "notes": ["The gradients are for atoms at rest. Vzz is the tensor's principal value of largest size. A coupling is the size of eQVzz/h, for the isotope's tabulated quadrupole moment Q (Stone, IAEA, INDC(NDS)-0833, 2021). A site's number counts its element's sites in the structure's order."], "caution": "Some of these results are doubtful; see the notes after them.", "structure": {"cell": {"a": 12.944, "b": 11.011, "c": 6.341, "beta": 91.37}, "sites": [["Cu", "4e", 0.25, 0.25, 0], ["Cu", "4h", 0, 0.119, 0.5], ["Cu", "4i", 0.0571, 0, 0.1737], ["Cu", "4i", 0.3521, 0, 0.391], ["Cu", "8j", 0.0919, 0.3808, 0.9295], ["Cu", "8j", 0.1082, 0.1169, 0.8499], ["Cu", "8j", 0.2031, 0.3848, 0.284], ["Al", "4i", 0.166, 0, 0.4982], ["Al", "4i", 0.24, 0, 0.0647], ["Al", "4i", 0.464, 0, 0.7171], ["Al", "8j", 0.0656, 0.2291, 0.1978], ["Al", "8j", 0.1546, 0.2718, 0.6023]], "relaxed_in": "r²SCAN", "starting_structure": "a guess, made by putting other elements into another crystal's structure, and relaxing or resizing it with learned potentials"}, "values": {"sites": {"Cu1": {"Vzz_1e21_V_per_m2": 4.73, "asymmetry": 0.66, "Vzz_axis": "at 78° to its shortest bond (to Cu)", "isotope": "63Cu", "quadrupole_coupling_size_MHz": 25.2, "highest_NQR_line_MHz": 13.5}, "Cu2": {"Vzz_1e21_V_per_m2": -1.81, "asymmetry": 0.68, "Vzz_axis": "along c", "isotope": "63Cu", "quadrupole_coupling_size_MHz": 9.63, "highest_NQR_line_MHz": 5.17}, "Cu3": {"Vzz_1e21_V_per_m2": -2.58, "asymmetry": 0.31, "Vzz_axis": "at 57° to its shortest bond (to Al)", "isotope": "63Cu", "quadrupole_coupling_size_MHz": 13.7, "highest_NQR_line_MHz": 6.97}, "Cu4": {"Vzz_1e21_V_per_m2": -2.69, "asymmetry": 0.63, "Vzz_axis": "at 54° to its shortest bond (to Al)", "isotope": "63Cu", "quadrupole_coupling_size_MHz": 14.3, "highest_NQR_line_MHz": 7.62}, "Cu5": {"Vzz_1e21_V_per_m2": 1.9, "asymmetry": 0.24, "Vzz_axis": "at 74° to its shortest bond (to Al)", "isotope": "63Cu", "quadrupole_coupling_size_MHz": 10.1, "highest_NQR_line_MHz": 5.11}, "Cu6": {"Vzz_1e21_V_per_m2": 2.76, "asymmetry": 0.98, "isotope": "63Cu", "quadrupole_coupling_size_MHz": 14.7, "highest_NQR_line_MHz": 8.42}, "Cu7": {"Vzz_1e21_V_per_m2": -2.95, "asymmetry": 0.13, "Vzz_axis": "towards a neighbouring Cu", "isotope": "63Cu", "quadrupole_coupling_size_MHz": 15.7, "highest_NQR_line_MHz": 7.86}, "Al1": {"Vzz_1e21_V_per_m2": -2.99, "asymmetry": 0.73, "isotope": "27Al", "quadrupole_coupling_size_MHz": 10.6, "highest_NQR_line_MHz": 2.93}, "Al2": {"Vzz_1e21_V_per_m2": -1.85, "asymmetry": 0.6, "isotope": "27Al", "quadrupole_coupling_size_MHz": 6.54, "highest_NQR_line_MHz": 1.85}, "Al3": {"Vzz_1e21_V_per_m2": -2.62, "asymmetry": 0.64, "isotope": "27Al", "quadrupole_coupling_size_MHz": 9.27, "highest_NQR_line_MHz": 2.6}, "Al4": {"Vzz_1e21_V_per_m2": -2.71, "asymmetry": 0.67, "isotope": "27Al", "quadrupole_coupling_size_MHz": 9.61, "highest_NQR_line_MHz": 2.68}, "Al5": {"Vzz_1e21_V_per_m2": -2.38, "asymmetry": 0.81, "isotope": "27Al", "quadrupole_coupling_size_MHz": 8.43, "highest_NQR_line_MHz": 2.3}}}, "ground_state": {"method": "r²SCAN", "program": "dft", "energy_above_hull_meV_per_atom": 4, "magnetic_order": "none"}, "notes_on_the_results": {"notes": ["At Cu4, a coarser mesh of k-points changes the gradient by 5%.", "By Löwdin's projections, Cu1's d orbitals hold 9.75 electrons, and dxy + dx²−y² − (dxz + dyz)/2 − dz² is −0.02, with z along the axis of Vzz; Cu6's d orbitals hold 9.73 electrons, and dxy + dx²−y² − (dxz + dyz)/2 − dz² is 0.00, with z along the axis of Vzz; Cu7's d orbitals hold 9.71 electrons, and dxy + dx²−y² − (dxz + dyz)/2 − dz² is −0.02, with z along the axis of Vzz. These counts move charge from anions to cations, so they compare only between sites with like neighbours, and to about 0.03 electron. A positive imbalance makes Vzz more positive, but uneven p orbitals, which aren't counted, often outweigh it.", "At Al1, Al2, Al3, Al4 and Al5, a coarser mesh of k-points may change the gradient by up to a quarter, or by 0.04 × 10²¹ V/m² where it is small.", "Where the asymmetry is near 1, Vzz's sign and axis say little."]}, "run_times": {"this_property": ["r²SCAN single point with electric field gradients, 2 runs (34 atoms): 31 s (120 k-points) and 60 s (224 k-points) on 16 vCPUs (Intel Xeon).", "r²SCAN single point (34 atoms, 192 k-points): 84 s on 16 vCPUs (Intel Xeon).", "Together these used 47 vCPU-minutes."]}}